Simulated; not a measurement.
{"series": "Guests on Mg's site in MgO (Fm-3m)", "what_changes": "the guest", "about": "These values are gathered from the members' own records, and the series may have further members that aren't given here. A pair of members is compared in the methods that have both. The methods disagree on it if two put it in opposite orders, each by more than any stated margin, and it's otherwise too close to tell if one is within that margin. Signs are counted likewise. A percentage is null where the mean size is within the margin. Agreement between methods doesn't show that they're right.", "quantities": [{"quantity": "the donor level, at which it stops being positive, in eV below the conduction-band bottom", "methods_and_checks": ["Each member is one guest atom in a supercell at one k-point, corrected for the cell's size, and usually by a larger cell in r²SCAN, which in narrow gaps has four. With VASP its structures were searched for in PBEsol and relaxed in r²SCAN, with rVV10 where that is named. The hybrids HSE06 and DD-RSH-CAM, in our DFT code, start mainly from those and from each other's, and r²SCAN's levels are set against HSE06's band edges, so the three aren't independent. Spin–orbit coupling is left out. Where an element has several sites, members may be on different ones. A value that isn't settled is left out, and the members' own records have further doubts. On 104 measured levels r²SCAN was 14% of the gap off on average, which passed our mark. It missed on 3d metals on a site and in Ge. On 105 measured levels HSE06 was 13% of the gap off on average, which passed our mark. It missed on 3d metals on a site, on interstitials and in Ge. On 98 measured levels DD-RSH-CAM was 16% of the gap off on average, which passed our mark. It missed on 3d metals on a site, on interstitials, in Ge, on single acceptors, on interstitial hydrogen and on 3d metals. The tests of the method as it's run here weren't blind: the calculation, and our rules for which values count, were refined after results on those cases had been seen, though nothing was fitted to them. In earlier blind tests against measurement, all three passed our mark on hydrogen and missed it on single donors, and r²SCAN passed it on 3d metals and missed it on single acceptors. A level in the gap is never negative, so the tally of signs says nothing here."], "members": [{"member": "Li", "note": "None is counted, though there may be one, in r²SCAN and HSE06. In DD-RSH-CAM a state came from a start with a further trapped hole, which r²SCAN wasn't given.", "DD-RSH-CAM": 7.08}, {"member": "Be", "note": "It rests on a trapped carrier's orbital in r²SCAN. It isn't settled in HSE06.", "r²SCAN": 5.58, "DD-RSH-CAM": 6.85}, {"member": "B", "r²SCAN": 1.02, "HSE06": 0.83, "DD-RSH-CAM": 1.27}, {"member": "C", "r²SCAN": 2.69, "HSE06": 2.42, "DD-RSH-CAM": 2.83}, {"member": "Na", "note": "None is counted, though there may be one, in r²SCAN and HSE06. In DD-RSH-CAM a state came from a start with a further trapped hole, which r²SCAN wasn't given.", "DD-RSH-CAM": 7.2}, {"member": "Al", "note": "A hydrogen-like model gives it in each method.", "r²SCAN": 0.05, "HSE06": 0.05, "DD-RSH-CAM": 0.05}, {"member": "P", "note": "None is counted, though there may be one, in r²SCAN. It isn't settled in HSE06 and DD-RSH-CAM."}, {"member": "K", "note": "None is counted, though there may be one, in r²SCAN. In HSE06 and DD-RSH-CAM a state came from a start with a further trapped hole, which r²SCAN wasn't given.", "HSE06": 6.47, "DD-RSH-CAM": 7.0}, {"member": "Ca", "note": "None was found in r²SCAN. It isn't settled in HSE06 and DD-RSH-CAM."}, {"member": "Sc", "note": "It isn't settled in r²SCAN.", "HSE06": 0.27, "DD-RSH-CAM": 0.81}, {"member": "Ti", "r²SCAN": 1.54, "HSE06": 1.6, "DD-RSH-CAM": 2.29}, {"member": "V", "r²SCAN": 2.78, "HSE06": 2.85, "DD-RSH-CAM": 3.59}, {"member": "Cr", "r²SCAN": 1.7, "HSE06": 2.08, "DD-RSH-CAM": 2.96}, {"member": "Fe", "note": "It has no larger supercell.", "r²SCAN": 3.29, "HSE06": 3.58, "DD-RSH-CAM": 3.83}, {"member": "Co", "note": "It has no larger supercell.", "r²SCAN": 4.07, "HSE06": 4.84, "DD-RSH-CAM": 5.57}, {"member": "Ni", "r²SCAN": 5.04, "HSE06": 5.53, "DD-RSH-CAM": 6.7}, {"member": "Cu", "note": "It has no larger supercell.", "r²SCAN": 4.62, "HSE06": 5.18, "DD-RSH-CAM": 6.41}, {"member": "Zn", "note": "It rests on a trapped carrier's orbital in r²SCAN. It isn't settled in HSE06.", "r²SCAN": 5.6, "DD-RSH-CAM": 7.39}, {"member": "Ga", "note": "It is (+1/−1) in HSE06 and DD-RSH-CAM. It isn't settled in r²SCAN.", "HSE06": 0.85, "DD-RSH-CAM": 1.25}, {"member": "Ge", "note": "It is (+2/0) in each method.", "r²SCAN": 2.52, "HSE06": 2.48, "DD-RSH-CAM": 2.81}, {"member": "As", "r²SCAN": 1.16, "HSE06": 1.21, "DD-RSH-CAM": 1.95}, {"member": "Sr", "note": "It rests on a trapped carrier's orbital in r²SCAN. It isn't settled in HSE06.", "r²SCAN": 5.97, "DD-RSH-CAM": 7.32}, {"member": "Y", "note": "It rests on a trapped carrier's orbital in r²SCAN. It isn't settled in HSE06 and DD-RSH-CAM.", "r²SCAN": 0.51}, {"member": "Zr", "r²SCAN": 0.65, "HSE06": 0.68, "DD-RSH-CAM": 1.26}, {"member": "Nb", "r²SCAN": 1.88, "HSE06": 1.9, "DD-RSH-CAM": 2.57}, {"member": "Rh", "r²SCAN": 2.68, "HSE06": 2.83, "DD-RSH-CAM": 3.72}, {"member": "Pd", "r²SCAN": 4.11, "HSE06": 4.32, "DD-RSH-CAM": 5.48}, {"member": "In", "note": "It is (+1/−1) in HSE06 and DD-RSH-CAM. It isn't settled in r²SCAN.", "HSE06": 0.69, "DD-RSH-CAM": 1.14}, {"member": "Sn", "note": "It is (+2/0) in each method.", "r²SCAN": 2.08, "HSE06": 2.07, "DD-RSH-CAM": 2.47}, {"member": "Sb", "note": "It is (+1/−1) in DD-RSH-CAM.", "r²SCAN": 0.55, "HSE06": 0.62, "DD-RSH-CAM": 1.31}, {"member": "Ba", "note": "It rests on a trapped carrier's orbital in r²SCAN.", "r²SCAN": 5.29, "HSE06": 5.98, "DD-RSH-CAM": 6.79}, {"member": "Ce", "note": "It isn't settled in r²SCAN and HSE06.", "DD-RSH-CAM": 0.4}, {"member": "Gd", "note": "It rests on a trapped carrier's orbital in r²SCAN. It isn't settled in HSE06. Its 4f electrons are held in the core.", "r²SCAN": 0.53, "DD-RSH-CAM": 0.22}, {"member": "Er", "note": "A hydrogen-like model gives it in HSE06. It rests on a trapped carrier's orbital in r²SCAN. Its 4f electrons are held in the core.", "r²SCAN": 0.25, "HSE06": 0.05, "DD-RSH-CAM": 0.07}, {"member": "Hf", "r²SCAN": 0.15, "HSE06": 0.19, "DD-RSH-CAM": 0.7}, {"member": "Re", "r²SCAN": 1.95, "HSE06": 1.94, "DD-RSH-CAM": 2.49}, {"member": "Pt", "r²SCAN": 3.2, "HSE06": 3.24, "DD-RSH-CAM": 4.17}, {"member": "Au", "r²SCAN": 3.93, "HSE06": 4.13, "DD-RSH-CAM": 4.94}, {"member": "Pb", "r²SCAN": 3.39, "HSE06": 3.44, "DD-RSH-CAM": 3.99}, {"member": "Bi", "r²SCAN": 0.53, "HSE06": 0.58, "DD-RSH-CAM": 1.2}], "agreement": {"margin": 0.05, "all methods": {"on_each_member's_sign": {"agree": 32, "disagree": 0, "too_close_to_tell": 2}, "on_each_pair's_order": {"agree": 512, "disagree": 18, "too_close_to_tell": 15}}, "r²SCAN against DD-RSH-CAM": {"on_each_member's_sign": {"agree": 29, "disagree": 0, "too_close_to_tell": 1}, "on_each_pair's_order": {"agree": 410, "disagree": 13, "too_close_to_tell": 12}, "mean_difference": -0.813, "mean_absolute_difference_as_percent_of_the_mean_size": 24.6, "mean_absolute_difference_in_changes_between_members_as_percent_of_their_mean_size": 24.5}, "HSE06 against DD-RSH-CAM": {"on_each_member's_sign": {"agree": 28, "disagree": 0, "too_close_to_tell": 2}, "on_each_pair's_order": {"agree": 412, "disagree": 9, "too_close_to_tell": 14}, "mean_difference": -0.624, "mean_absolute_difference_as_percent_of_the_mean_size": 20.4, "mean_absolute_difference_in_changes_between_members_as_percent_of_their_mean_size": 14.0}}}, {"quantity": "the acceptor level, at which it turns negative, in eV above the valence-band top", "methods_and_checks": ["Each member is one guest atom in a supercell at one k-point, corrected for the cell's size, and usually by a larger cell in r²SCAN, which in narrow gaps has four. With VASP its structures were searched for in PBEsol and relaxed in r²SCAN, with rVV10 where that is named. The hybrids HSE06 and DD-RSH-CAM, in our DFT code, start mainly from those and from each other's, and r²SCAN's levels are set against HSE06's band edges, so the three aren't independent. Spin–orbit coupling is left out. Where an element has several sites, members may be on different ones. A value that isn't settled is left out, and the members' own records have further doubts. On 104 measured levels r²SCAN was 14% of the gap off on average, which passed our mark. It missed on 3d metals on a site and in Ge. On 105 measured levels HSE06 was 13% of the gap off on average, which passed our mark. It missed on 3d metals on a site, on interstitials and in Ge. On 98 measured levels DD-RSH-CAM was 16% of the gap off on average, which passed our mark. It missed on 3d metals on a site, on interstitials, in Ge, on single acceptors, on interstitial hydrogen and on 3d metals. The tests of the method as it's run here weren't blind: the calculation, and our rules for which values count, were refined after results on those cases had been seen, though nothing was fitted to them. In earlier blind tests against measurement, all three passed our mark on hydrogen and missed it on single donors, and r²SCAN passed it on 3d metals and missed it on single acceptors. A level in the gap is never negative, so the tally of signs says nothing here."], "members": [{"member": "Li", "note": "It rests on a trapped carrier's orbital in r²SCAN. In DD-RSH-CAM a state came from a start with a further trapped hole, which r²SCAN wasn't given.", "r²SCAN": 1.21, "HSE06": 0.38, "DD-RSH-CAM": 1.86}, {"member": "Be", "note": "None was found in r²SCAN. None is counted, though there may be one, in DD-RSH-CAM. It isn't settled in HSE06."}, {"member": "B", "r²SCAN": 6.27, "HSE06": 6.24, "DD-RSH-CAM": 7.64}, {"member": "C", "note": "It is (0/−2) in each method.", "r²SCAN": 4.8, "HSE06": 4.77, "DD-RSH-CAM": 6.0}, {"member": "Na", "note": "It rests on a trapped carrier's orbital in r²SCAN. In DD-RSH-CAM a state came from a start with a further trapped hole, which r²SCAN wasn't given.", "r²SCAN": 1.17, "HSE06": 0.31, "DD-RSH-CAM": 1.77}, {"member": "Al", "note": "None was found in each method."}, {"member": "P", "note": "None is counted, though there may be one, in r²SCAN. It isn't settled in HSE06 and DD-RSH-CAM."}, {"member": "K", "note": "It rests on a trapped carrier's orbital in r²SCAN. In HSE06 and DD-RSH-CAM a state came from a start with a further trapped hole, which r²SCAN wasn't given.", "r²SCAN": 1.43, "HSE06": 0.55, "DD-RSH-CAM": 2.03}, {"member": "Ca", "note": "None was found in r²SCAN. It isn't settled in HSE06 and DD-RSH-CAM."}, {"member": "Sc", "note": "None is counted, though there may be one, in each method."}, {"member": "Ti", "note": "None was found in r²SCAN and HSE06.", "DD-RSH-CAM": 8.52}, {"member": "V", "note": "None was found in each method."}, {"member": "Cr", "note": "None was found in r²SCAN and HSE06.", "DD-RSH-CAM": 8.21}, {"member": "Fe", "note": "It has no larger supercell.", "r²SCAN": 5.99, "HSE06": 6.03, "DD-RSH-CAM": 8.37}, {"member": "Co", "note": "It has no larger supercell.", "r²SCAN": 4.84, "HSE06": 5.1, "DD-RSH-CAM": 7.57}, {"member": "Ni", "r²SCAN": 5.64, "HSE06": 5.49, "DD-RSH-CAM": 7.96}, {"member": "Cu", "note": "It has no larger supercell.", "r²SCAN": 3.86, "HSE06": 3.83, "DD-RSH-CAM": 6.11}, {"member": "Zn", "note": "None was found in r²SCAN and DD-RSH-CAM. It isn't settled in HSE06."}, {"member": "Ga", "note": "It is (+1/−1) in HSE06 and DD-RSH-CAM. None is counted, though there may be one, in r²SCAN.", "HSE06": 5.68, "DD-RSH-CAM": 7.27}, {"member": "Ge", "note": "None is counted, though there may be one, in each method."}, {"member": "As", "r²SCAN": 5.76, "HSE06": 5.68, "DD-RSH-CAM": 6.9}, {"member": "Sr", "note": "None is counted, though there may be one, in r²SCAN and DD-RSH-CAM. It isn't settled in HSE06."}, {"member": "Y", "note": "None is counted, though there may be one, in each method."}, {"member": "Zr", "note": "None was found in r²SCAN and HSE06.", "DD-RSH-CAM": 8.18}, {"member": "Nb", "note": "None was found in HSE06 and DD-RSH-CAM. None is counted, though there may be one, in r²SCAN."}, {"member": "Rh", "r²SCAN": 4.56, "HSE06": 4.46, "DD-RSH-CAM": 5.57}, {"member": "Pd", "r²SCAN": 4.53, "HSE06": 4.26, "DD-RSH-CAM": 5.67}, {"member": "In", "note": "It is (+1/−1) in HSE06 and DD-RSH-CAM. None is counted, though there may be one, in r²SCAN.", "HSE06": 5.85, "DD-RSH-CAM": 7.39}, {"member": "Sn", "note": "None is counted, though there may be one, in each method."}, {"member": "Sb", "note": "It is (+1/−1) in DD-RSH-CAM.", "r²SCAN": 6.16, "HSE06": 5.96, "DD-RSH-CAM": 7.22}, {"member": "Ba", "note": "None was found in HSE06 and DD-RSH-CAM. None is counted, though there may be one, in r²SCAN."}, {"member": "La", "note": "None is counted, though there may be one, in r²SCAN. It isn't settled in HSE06 and DD-RSH-CAM."}, {"member": "Ce", "note": "None was found in DD-RSH-CAM. None is counted, though there may be one, in r²SCAN and HSE06."}, {"member": "Gd", "note": "None is counted, though there may be one, in each method. Its 4f electrons are held in the core."}, {"member": "Er", "note": "None is counted, though there may be one, in each method. Its 4f electrons are held in the core."}, {"member": "Hf", "note": "None is counted, though there may be one, in each method."}, {"member": "Re", "r²SCAN": 5.51, "HSE06": 5.52, "DD-RSH-CAM": 6.98}, {"member": "Pt", "r²SCAN": 4.99, "HSE06": 4.82, "DD-RSH-CAM": 6.23}, {"member": "Au", "r²SCAN": 3.58, "HSE06": 3.42, "DD-RSH-CAM": 4.65}, {"member": "Pb", "note": "None is counted, though there may be one, in each method."}, {"member": "Bi", "r²SCAN": 6.33, "HSE06": 6.2, "DD-RSH-CAM": 7.55}], "agreement": {"margin": 0.05, "all methods": {"on_each_member's_sign": {"agree": 19, "disagree": 0}, "on_each_pair's_order": {"agree": 142, "disagree": 22, "too_close_to_tell": 7}}, "HSE06 against DD-RSH-CAM": {"on_each_member's_sign": {"agree": 19, "disagree": 0}, "on_each_pair's_order": {"agree": 146, "disagree": 19, "too_close_to_tell": 6}, "mean_difference": -1.59, "mean_absolute_difference_as_percent_of_the_mean_size": 26.3, "mean_absolute_difference_in_changes_between_members_as_percent_of_their_mean_size": 20.8}, "r²SCAN against DD-RSH-CAM": {"on_each_member's_sign": {"agree": 17, "disagree": 0}, "on_each_pair's_order": {"agree": 116, "disagree": 16, "too_close_to_tell": 4}, "mean_difference": -1.38, "mean_absolute_difference_as_percent_of_the_mean_size": 23.4, "mean_absolute_difference_in_changes_between_members_as_percent_of_their_mean_size": 30.5}}}, {"quantity": "formation energy from the elements at 0 K, with the Fermi level in mid-gap, in eV", "methods_and_checks": ["The guest comes from its element at 0 K, and any atom that it replaces returns to its own, so no compound limits their chemical potentials. The Fermi level is in the middle of HSE06's gap, and each method has its own lowest charge there. The elements have r²SCAN's structures and magnetic orders in each method, but for weak moments and moves worth under 0.05 eV, and any change that r²SCAN found in a larger supercell is added in each. Unless it's noted otherwise, the r²SCAN and rev-vdW-DF2 values are VASP's, shifted by our DFT code's difference from it on single points in r²SCAN. The HSE06 value comes from the same code and supercells as its levels, with no dispersion forces. The rev-vdW-DF2 value comes from single points in VASP on r²SCAN's structures and spins, at each charge within 0.5 eV of the lowest in r²SCAN. HSE06's and rev-vdW-DF2's formation energies haven't been checked against measurements."], "members": [{"member": "Li", "note": "In DD-RSH-CAM a state came from a start with a further trapped hole, which r²SCAN wasn't given.", "r²SCAN": 1.6, "HSE06": 1.47, "rev-vdW-DF2": 1.47}, {"member": "Be", "r²SCAN": 1.73, "rev-vdW-DF2": 1.53}, {"member": "B", "r²SCAN": 3.61, "HSE06": 3.33, "rev-vdW-DF2": 3.52}, {"member": "C", "r²SCAN": 9.16, "HSE06": 8.84, "rev-vdW-DF2": 8.99}, {"member": "Na", "note": "In DD-RSH-CAM a state came from a start with a further trapped hole, which r²SCAN wasn't given.", "r²SCAN": 2.7, "HSE06": 2.7, "rev-vdW-DF2": 2.75}, {"member": "Al", "r²SCAN": -0.43, "HSE06": -0.49, "rev-vdW-DF2": -0.42}, {"member": "P", "note": "The charge in mid-gap is +3 in r²SCAN, +1 in rev-vdW-DF2.", "r²SCAN": 5.92, "rev-vdW-DF2": 5.67}, {"member": "K", "note": "In HSE06 and DD-RSH-CAM a state came from a start with a further trapped hole, which r²SCAN wasn't given.", "r²SCAN": 5.7, "HSE06": 5.69, "rev-vdW-DF2": 5.49}, {"member": "Ca", "r²SCAN": 0.63, "rev-vdW-DF2": 0.53}, {"member": "Sc", "note": "HSE06's value rests on elemental Sc, and a hybrid is poorly suited to a metal with partly filled d bands.", "r²SCAN": -1.67, "HSE06": -1.83, "rev-vdW-DF2": -1.55}, {"member": "Ti", "note": "The charge in mid-gap is +2 in r²SCAN, +1 in HSE06, +2 in rev-vdW-DF2. HSE06's value rests on elemental Ti, and a hybrid is poorly suited to a metal with partly filled d bands. The shift of VASP's values is 0.22 eV downwards.", "r²SCAN": -0.08, "HSE06": -0.41, "rev-vdW-DF2": 0.06}, {"member": "V", "note": "HSE06's value rests on elemental V, and a hybrid is poorly suited to a metal with partly filled d bands. The shift of VASP's values is 0.20 eV downwards.", "r²SCAN": 1.08, "HSE06": 0.24, "rev-vdW-DF2": 1.74}, {"member": "Cr", "note": "HSE06's value rests on elemental Cr, and a hybrid is poorly suited to a magnetic metal.", "r²SCAN": 1.44, "HSE06": 1.17, "rev-vdW-DF2": 2.05}, {"member": "Fe", "note": "HSE06's value rests on elemental Fe, and a hybrid is poorly suited to a magnetic metal. It has no larger supercell.", "r²SCAN": 3.64, "HSE06": 2.57, "rev-vdW-DF2": 4.24}, {"member": "Co", "note": "HSE06's value rests on elemental Co, and a hybrid is poorly suited to a magnetic metal. It has no larger supercell.", "r²SCAN": 3.74, "HSE06": 2.5, "rev-vdW-DF2": 4.48}, {"member": "Cu", "note": "It has no larger supercell.", "r²SCAN": 4.95, "HSE06": 4.56, "rev-vdW-DF2": 5.08}, {"member": "Zn", "r²SCAN": 2.84, "rev-vdW-DF2": 2.9}, {"member": "Ga", "r²SCAN": 2.46, "HSE06": 2.38, "rev-vdW-DF2": 2.51}, {"member": "Ge", "r²SCAN": 4.43, "HSE06": 4.31, "rev-vdW-DF2": 4.43}, {"member": "As", "r²SCAN": 6.4, "HSE06": 6.28, "rev-vdW-DF2": 5.69}, {"member": "Y", "note": "HSE06's value rests on elemental Y, and a hybrid is poorly suited to a metal with partly filled d bands.", "r²SCAN": -0.41, "HSE06": -0.53, "rev-vdW-DF2": -0.3}, {"member": "Zr", "note": "HSE06's value rests on elemental Zr, and a hybrid is poorly suited to a metal with partly filled d bands.", "r²SCAN": -0.32, "HSE06": -0.43, "rev-vdW-DF2": -0.11}, {"member": "Nb", "note": "HSE06's value rests on elemental Nb, and a hybrid is poorly suited to a metal with partly filled d bands.", "r²SCAN": 2.56, "HSE06": 2.33, "rev-vdW-DF2": 2.82}, {"member": "Rh", "note": "HSE06's value rests on elemental Rh, and a hybrid is poorly suited to a metal with partly filled d bands.", "r²SCAN": 5.3, "HSE06": 4.75, "rev-vdW-DF2": 5.39}, {"member": "Pd", "note": "HSE06's value rests on elemental Pd, and a hybrid is poorly suited to a metal with partly filled d bands.", "r²SCAN": 6.11, "HSE06": 5.75, "rev-vdW-DF2": 6.32}, {"member": "In", "r²SCAN": 3.59, "HSE06": 3.73, "rev-vdW-DF2": 3.87}, {"member": "Sn", "r²SCAN": 4.73, "HSE06": 4.77, "rev-vdW-DF2": 4.83}, {"member": "Sb", "r²SCAN": 7.03, "HSE06": 6.97, "rev-vdW-DF2": 6.58}, {"member": "Ba", "r²SCAN": 5.96, "HSE06": 5.78, "rev-vdW-DF2": 5.7}, {"member": "La", "note": "HSE06's value rests on elemental La, and a hybrid is poorly suited to a metal with partly filled d bands.", "r²SCAN": 2.2, "HSE06": 2.05, "rev-vdW-DF2": 2.26}, {"member": "Ce", "r²SCAN": 1.6, "rev-vdW-DF2": 1.78}, {"member": "Gd", "note": "The shift of VASP's values is 0.29 eV upwards. The 4f electrons of Gd are held in the core, in the metal too, which may move all these values alike by some tenths of an eV. Its 4f electrons are held in the core.", "r²SCAN": 0.4, "HSE06": 0.38, "rev-vdW-DF2": 0.6}, {"member": "Er", "note": "The shift of VASP's values is 0.38 eV upwards. The 4f electrons of Er are held in the core, in the metal too, which may move all these values alike by some tenths of an eV. Its 4f electrons are held in the core.", "r²SCAN": -0.44, "HSE06": -0.4, "rev-vdW-DF2": -0.19}, {"member": "Hf", "note": "HSE06's value rests on elemental Hf, and a hybrid is poorly suited to a metal with partly filled d bands.", "r²SCAN": -0.65, "HSE06": -0.66, "rev-vdW-DF2": -0.34}, {"member": "Re", "note": "HSE06's value rests on elemental Re, and a hybrid is poorly suited to a metal with partly filled d bands. The shift of VASP's values is 0.34 eV downwards.", "r²SCAN": 5.86, "HSE06": 5.59, "rev-vdW-DF2": 6.24}, {"member": "Pt", "note": "HSE06's value rests on elemental Pt, and a hybrid is poorly suited to a metal with partly filled d bands.", "r²SCAN": 7.46, "HSE06": 7.2, "rev-vdW-DF2": 7.45}, {"member": "Au", "r²SCAN": 8.4, "HSE06": 8.35, "rev-vdW-DF2": 8.23}, {"member": "Pb", "r²SCAN": 7.52, "HSE06": 7.58, "rev-vdW-DF2": 7.3}, {"member": "Bi", "r²SCAN": 7.25, "HSE06": 7.26, "rev-vdW-DF2": 6.97}], "agreement": {"margin": 0.1, "all methods": {"on_each_member's_sign": {"agree": 38, "disagree": 0, "too_close_to_tell": 1}, "on_each_pair's_order": {"agree": 690, "disagree": 18, "too_close_to_tell": 33}}, "rev-vdW-DF2 against r²SCAN": {"on_each_member's_sign": {"agree": 38, "disagree": 0, "too_close_to_tell": 1}, "on_each_pair's_order": {"agree": 706, "disagree": 8, "too_close_to_tell": 27}, "mean_difference": 0.0656, "mean_absolute_difference_as_percent_of_the_mean_size": 6.4, "mean_absolute_difference_in_changes_between_members_as_percent_of_their_mean_size": 9.8}, "HSE06 against r²SCAN": {"on_each_member's_sign": {"agree": 33, "disagree": 0, "too_close_to_tell": 1}, "on_each_pair's_order": {"agree": 533, "disagree": 6, "too_close_to_tell": 22}, "mean_difference": -0.221, "mean_absolute_difference_as_percent_of_the_mean_size": 6.3, "mean_absolute_difference_in_changes_between_members_as_percent_of_their_mean_size": 8.5}}}, {"quantity": "its charge with the Fermi level in mid-gap", "methods_and_checks": ["Each member is one guest atom in a supercell at one k-point, corrected for the cell's size, and usually by a larger cell in r²SCAN, which in narrow gaps has four. With VASP its structures were searched for in PBEsol and relaxed in r²SCAN, with rVV10 where that is named. The hybrids HSE06 and DD-RSH-CAM, in our DFT code, start mainly from those and from each other's, and r²SCAN's levels are set against HSE06's band edges, so the three aren't independent. Spin–orbit coupling is left out. Where an element has several sites, members may be on different ones. A value that isn't settled is left out, and the members' own records have further doubts. On 104 measured levels r²SCAN was 14% of the gap off on average, which passed our mark. It missed on 3d metals on a site and in Ge. On 105 measured levels HSE06 was 13% of the gap off on average, which passed our mark. It missed on 3d metals on a site, on interstitials and in Ge. On 98 measured levels DD-RSH-CAM was 16% of the gap off on average, which passed our mark. It missed on 3d metals on a site, on interstitials, in Ge, on single acceptors, on interstitial hydrogen and on 3d metals. The tests of the method as it's run here weren't blind: the calculation, and our rules for which values count, were refined after results on those cases had been seen, though nothing was fitted to them. In earlier blind tests against measurement, all three passed our mark on hydrogen and missed it on single donors, and r²SCAN passed it on 3d metals and missed it on single acceptors. In the tallies, a charge of 0 or two equal charges count as too close to tell."], "members": [{"member": "Li", "note": "In DD-RSH-CAM a state came from a start with a further trapped hole, which r²SCAN wasn't given.", "r²SCAN": -1.0, "HSE06": -1.0, "DD-RSH-CAM": -1.0}, {"member": "Be", "r²SCAN": 0.0, "DD-RSH-CAM": 0.0}, {"member": "B", "r²SCAN": 1.0, "HSE06": 1.0, "DD-RSH-CAM": 1.0}, {"member": "C", "r²SCAN": 1.0, "HSE06": 1.0, "DD-RSH-CAM": 2.0}, {"member": "Na", "note": "In DD-RSH-CAM a state came from a start with a further trapped hole, which r²SCAN wasn't given.", "r²SCAN": -1.0, "HSE06": -1.0, "DD-RSH-CAM": -1.0}, {"member": "Al", "r²SCAN": 1.0, "HSE06": 1.0, "DD-RSH-CAM": 1.0}, {"member": "P", "r²SCAN": 3.0, "DD-RSH-CAM": 3.0}, {"member": "K", "note": "In HSE06 and DD-RSH-CAM a state came from a start with a further trapped hole, which r²SCAN wasn't given.", "r²SCAN": -1.0, "HSE06": -1.0, "DD-RSH-CAM": -1.0}, {"member": "Ca", "r²SCAN": 0.0, "DD-RSH-CAM": 0.0}, {"member": "Sc", "r²SCAN": 1.0, "HSE06": 1.0, "DD-RSH-CAM": 1.0}, {"member": "Ti", "r²SCAN": 2.0, "HSE06": 1.0, "DD-RSH-CAM": 1.0}, {"member": "V", "r²SCAN": 1.0, "HSE06": 1.0, "DD-RSH-CAM": 1.0}, {"member": "Cr", "r²SCAN": 1.0, "HSE06": 1.0, "DD-RSH-CAM": 1.0}, {"member": "Fe", "note": "It has no larger supercell.", "r²SCAN": 0.0, "HSE06": 0.0, "DD-RSH-CAM": 1.0}, {"member": "Co", "note": "It has no larger supercell.", "r²SCAN": 0.0, "HSE06": 0.0, "DD-RSH-CAM": 0.0}, {"member": "Cu", "note": "It has no larger supercell.", "r²SCAN": 0.0, "HSE06": 0.0, "DD-RSH-CAM": 0.0}, {"member": "Zn", "r²SCAN": 0.0, "DD-RSH-CAM": 0.0}, {"member": "Ga", "r²SCAN": 1.0, "HSE06": 1.0, "DD-RSH-CAM": 1.0}, {"member": "Ge", "r²SCAN": 2.0, "HSE06": 2.0, "DD-RSH-CAM": 2.0}, {"member": "As", "r²SCAN": 1.0, "HSE06": 1.0, "DD-RSH-CAM": 3.0}, {"member": "Y", "r²SCAN": 1.0, "HSE06": 1.0, "DD-RSH-CAM": 1.0}, {"member": "Zr", "r²SCAN": 2.0, "HSE06": 2.0, "DD-RSH-CAM": 2.0}, {"member": "Nb", "r²SCAN": 2.0, "HSE06": 2.0, "DD-RSH-CAM": 2.0}, {"member": "Rh", "r²SCAN": 1.0, "HSE06": 1.0, "DD-RSH-CAM": 1.0}, {"member": "Pd", "r²SCAN": 0.0, "HSE06": 0.0, "DD-RSH-CAM": 0.0}, {"member": "In", "r²SCAN": 1.0, "HSE06": 1.0, "DD-RSH-CAM": 1.0}, {"member": "Sn", "r²SCAN": 2.0, "HSE06": 2.0, "DD-RSH-CAM": 2.0}, {"member": "Sb", "r²SCAN": 1.0, "HSE06": 1.0, "DD-RSH-CAM": 3.0}, {"member": "Ba", "r²SCAN": 0.0, "HSE06": 0.0, "DD-RSH-CAM": 0.0}, {"member": "La", "r²SCAN": 1.0, "HSE06": 1.0, "DD-RSH-CAM": 1.0}, {"member": "Ce", "r²SCAN": 2.0, "DD-RSH-CAM": 2.0}, {"member": "Gd", "note": "Its 4f electrons are held in the core.", "r²SCAN": 1.0, "HSE06": 1.0, "DD-RSH-CAM": 1.0}, {"member": "Er", "note": "Its 4f electrons are held in the core.", "r²SCAN": 1.0, "HSE06": 1.0, "DD-RSH-CAM": 1.0}, {"member": "Hf", "r²SCAN": 2.0, "HSE06": 2.0, "DD-RSH-CAM": 2.0}, {"member": "Re", "r²SCAN": 2.0, "HSE06": 2.0, "DD-RSH-CAM": 2.0}, {"member": "Pt", "r²SCAN": 1.0, "HSE06": 1.0, "DD-RSH-CAM": 1.0}, {"member": "Au", "r²SCAN": 0.0, "HSE06": 0.0, "DD-RSH-CAM": 0.0}, {"member": "Pb", "r²SCAN": 0.0, "HSE06": 0.0, "DD-RSH-CAM": 2.0}, {"member": "Bi", "r²SCAN": 1.0, "HSE06": 1.0, "DD-RSH-CAM": 1.0}], "agreement": {"all methods": {"on_each_member's_sign": {"agree": 29, "disagree": 0, "too_close_to_tell": 10}, "on_each_pair's_order": {"agree": 451, "disagree": 32, "too_close_to_tell": 258}}, "DD-RSH-CAM against r²SCAN": {"on_each_member's_sign": {"agree": 29, "disagree": 0, "too_close_to_tell": 10}, "on_each_pair's_order": {"agree": 451, "disagree": 32, "too_close_to_tell": 258}, "mean_difference": 0.179, "mean_absolute_difference_as_percent_of_the_mean_size": 23.1, "mean_absolute_difference_in_changes_between_members_as_percent_of_their_mean_size": 41.9}, "HSE06 against r²SCAN": {"on_each_member's_sign": {"agree": 27, "disagree": 0, "too_close_to_tell": 7}, "on_each_pair's_order": {"agree": 363, "disagree": 0, "too_close_to_tell": 198}, "mean_difference": -0.0294, "mean_absolute_difference_as_percent_of_the_mean_size": 2.9, "mean_absolute_difference_in_changes_between_members_as_percent_of_their_mean_size": 6.3}}}, {"quantity": "the distance from the guest to its nearest atom at that charge, in Å", "methods_and_checks": ["It is VASP's, in the first supercell, after a search in PBEsol, and wasn't checked against measurement. Each functional relaxes from the last one's structure, and stops once it's predicted to gain under 8 meV more (16 in r²SCAN, after its first step), so distances may be a few hundredths of an Å off its own minimum, or still the last one's."], "members": [{"member": "Li", "note": "In DD-RSH-CAM a state came from a start with a further trapped hole, which r²SCAN wasn't given.", "r²SCAN": 2.14}, {"member": "Be", "r²SCAN": 1.7}, {"member": "B", "r²SCAN": 1.42}, {"member": "C", "r²SCAN": 1.41}, {"member": "Na", "note": "In DD-RSH-CAM a state came from a start with a further trapped hole, which r²SCAN wasn't given.", "r²SCAN": 2.21}, {"member": "Al", "r²SCAN": 1.97}, {"member": "P", "r²SCAN": 1.76}, {"member": "K", "note": "In HSE06 and DD-RSH-CAM a state came from a start with a further trapped hole, which r²SCAN wasn't given.", "r²SCAN": 2.31}, {"member": "Ca", "r²SCAN": 2.23}, {"member": "Sc", "r²SCAN": 2.11}, {"member": "Ti", "r²SCAN": 1.99}, {"member": "V", "r²SCAN": 2.03}, {"member": "Cr", "r²SCAN": 2.02}, {"member": "Fe", "note": "It has no larger supercell.", "r²SCAN": 2.11}, {"member": "Co", "note": "It has no larger supercell.", "r²SCAN": 2.11}, {"member": "Cu", "note": "It has no larger supercell.", "r²SCAN": 2.07}, {"member": "Zn", "r²SCAN": 2.13}, {"member": "Ga", "r²SCAN": 2.04}, {"member": "Ge", "r²SCAN": 1.94}, {"member": "As", "r²SCAN": 2.13}, {"member": "Y", "r²SCAN": 2.2}, {"member": "Zr", "r²SCAN": 2.09}, {"member": "Nb", "r²SCAN": 2.0}, {"member": "Rh", "r²SCAN": 2.09}, {"member": "Pd", "r²SCAN": 2.2}, {"member": "In", "r²SCAN": 2.15}, {"member": "Sn", "r²SCAN": 2.07}, {"member": "Sb", "r²SCAN": 2.22}, {"member": "Ba", "r²SCAN": 2.37}, {"member": "La", "r²SCAN": 2.28}, {"member": "Ce", "r²SCAN": 2.19}, {"member": "Gd", "note": "Its 4f electrons are held in the core.", "r²SCAN": 2.22}, {"member": "Er", "note": "Its 4f electrons are held in the core.", "r²SCAN": 2.17}, {"member": "Hf", "r²SCAN": 2.07}, {"member": "Re", "r²SCAN": 2.06}, {"member": "Pt", "r²SCAN": 2.07}, {"member": "Au", "r²SCAN": 2.19}, {"member": "Pb", "r²SCAN": 2.32}, {"member": "Bi", "r²SCAN": 2.26}]}]}